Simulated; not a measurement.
{"formula": "Sb2TeSe5", "space_group": "Cmcm", "property": "phonon spectrum", "method": {"name": "harmonic phonons by finite displacements in r²SCAN+rVV10", "program": "Our DFT code for the forces and phonopy 4.13 for the interpolation, with our own scripts for the force constants and sums", "known_error": "In our tests of r²SCAN, 11 of 136 crystals with a measured structure had an imaginary mode, and in 7 crystals whose lowest mode was at 20i to 73i cm⁻¹, VASP's lay within 9 cm⁻¹ of it."}, "notes": ["The force constants are from frozen waves at 6 distinct wavevectors, on a superlattice that is at least 11 Å across.", "The electrons are smeared by 0.15 eV, which weakens any anomaly that comes from the Fermi surface.", "The zone's boundary is listed only where a wave doubles the cell.", "In a metal an imaginary mode can depend on the functional: in our test on a compound without moments, one of about 70i cm⁻¹ in r²SCAN was a real 75 in PBEsol.", "The k-points can move a metal's low modes far: in our tests a denser mesh raised one by half in one metal, and made a large imaginary one real in another.", "The dispersion's lines are in the reciprocal axes of the conventional cell, and run from Γ up to the wave that doubles the primitive cell. A point with * is interpolated, which is least sure for the lowest branches, and can make a real mode imaginary.", "A negative frequency is an imaginary one.", "Wavevectors q are in the reciprocal axes of the conventional cell. After ≡ comes the shortest equivalent one.", "The values leave out spin–orbit coupling."], "caution": "Some of these results are doubtful; see the notes after them.", "structure": {"cell": {"a": 5.685, "b": 13.475, "c": 13.246}, "sites": [["Sb", "8f", 0, 0.1732, 0.0562], ["Te", "4c", 0, 0.8169, 0.25], ["Se", "4c", 0, 0.2824, 0.25], ["Se", "8f", 0, 0.0515, 0.6132], ["Se", "8f", 0, 0.3344, 0.5568]], "relaxed_in": "r²SCAN+rVV10", "starting_structure": "a calculated one from the Alexandria database"}, "values": {"has_imaginary_modes": true, "most_imaginary_frequency_cm-1": -81, "most_imaginary_at": "q = (1, 0, 0) ≡ (0, 1, 0)", "highest_frequency_cm-1": 224, "optical_frequencies_at_gamma_cm-1": [-81, -79, -67, -53, -34, 18, 29, 32, 34, 38, 38, 44, 47, 50, 53, 63, 65, 68, 69, 71, 74, 76, 77, 80, 80, 82, 85, 99, 104, 105, 106, 107, 114, 131, 131, 154, 159, 173, 176, 184, 188, 205, 210, 215, 216], "frequencies_at_zone_boundary_cm-1": {"q = (1, 0, 0) ≡ (0, 1, 0)": [-81, -72, -66, -49, -31, -13, -13, 19, 24, 32, 36, 38, 43, 45, 49, 49, 49, 50, 53, 60, 60, 61, 65, 71, 71, 72, 80, 80, 90, 90, 102, 103, 103, 106, 107, 116, 131, 133, 154, 165, 172, 178, 185, 185, 202, 210, 212, 224], "q = (0, 0, 1/2)": [-80, -80, -60, -60, -26, -26, 17, 17, 18, 18, 32, 32, 34, 34, 49, 49, 62, 62, 62, 62, 69, 69, 74, 74, 78, 78, 87, 87, 93, 93, 102, 102, 104, 104, 109, 109, 133, 133, 151, 151, 179, 179, 184, 184, 207, 207, 217, 217], "q = (1, 0, 1/2) ≡ (0, 1, 1/2)": [-79, -79, -56, -56, -22, -22, 8, 8, 21, 21, 42, 42, 44, 44, 49, 49, 54, 54, 60, 60, 64, 64, 69, 69, 70, 70, 90, 90, 92, 92, 104, 104, 104, 104, 110, 110, 137, 137, 153, 153, 176, 176, 183, 183, 206, 206, 220, 220], "q = (1/2, 1/2, 1/2)": [13, 13, 21, 21, 37, 37, 42, 42, 49, 49, 61, 61, 65, 65, 80, 80, 87, 87, 98, 98, 99, 99, 104, 104, 112, 112, 116, 116, 123, 123, 128, 128, 148, 148, 149, 149, 162, 162, 164, 164, 184, 184, 189, 189, 208, 208, 220, 220], "q = (1/2, 1/2, 0)": [17, 20, 23, 31, 35, 38, 40, 40, 47, 53, 56, 62, 67, 68, 70, 70, 80, 86, 91, 91, 96, 100, 102, 102, 116, 116, 122, 122, 125, 128, 128, 131, 132, 134, 154, 155, 160, 160, 168, 170, 178, 182, 192, 193, 207, 211, 216, 221]}, "dispersion_cm-1": {"(ζ, 0, 0)": {"ζ = 0": [-81, -79, -67, -53, -34, 0, 0, 0, 18, 29, 32, 34, 38, 38, 44, 47, 50, 53, 63, 65, 68, 69, 71, 74, 76, 77, 80, 80, 82, 85, 99, 104, 105, 106, 107, 114, 131, 131, 154, 159, 173, 176, 184, 188, 205, 210, 215, 216], "ζ = 1/2*": [18, 18, 27, 28, 37, 39, 41, 45, 48, 50, 59, 60, 64, 67, 67, 70, 81, 84, 91, 91, 98, 99, 101, 105, 116, 117, 121, 125, 126, 126, 127, 130, 133, 134, 154, 155, 160, 160, 168, 170, 179, 183, 190, 192, 207, 212, 216, 222], "ζ = 1": [-81, -72, -66, -49, -31, -13, -13, 19, 24, 32, 36, 38, 43, 45, 49, 49, 49, 50, 53, 60, 60, 61, 65, 71, 71, 72, 80, 80, 90, 90, 102, 103, 103, 106, 107, 116, 131, 133, 154, 165, 172, 178, 185, 185, 202, 210, 212, 224]}, "(0, ζ, 0)": {"ζ = 0": [-81, -79, -67, -53, -34, 0, 0, 0, 18, 29, 32, 34, 38, 38, 44, 47, 50, 53, 63, 65, 68, 69, 71, 74, 76, 77, 80, 80, 82, 85, 99, 104, 105, 106, 107, 114, 131, 131, 154, 159, 173, 176, 184, 188, 205, 210, 215, 216], "ζ = 1/2*": [-80, -77, -65, -52, -33, -11, 8, 20, 22, 25, 36, 37, 41, 42, 46, 47, 50, 51, 53, 62, 66, 66, 68, 71, 72, 74, 80, 80, 85, 90, 101, 104, 104, 106, 107, 116, 130, 133, 153, 163, 174, 176, 182, 187, 203, 211, 213, 221], "ζ = 1": [-81, -72, -66, -49, -31, -13, -13, 19, 24, 32, 36, 38, 43, 45, 49, 49, 49, 50, 53, 60, 60, 61, 65, 71, 71, 72, 80, 80, 90, 90, 102, 103, 103, 106, 107, 116, 131, 133, 154, 165, 172, 178, 185, 185, 202, 210, 212, 224]}, "(0, 0, ζ)": {"ζ = 0": [-81, -79, -67, -53, -34, 0, 0, 0, 18, 29, 32, 34, 38, 38, 44, 47, 50, 53, 63, 65, 68, 69, 71, 74, 76, 77, 80, 80, 82, 85, 99, 104, 105, 106, 107, 114, 131, 131, 154, 159, 173, 176, 184, 188, 205, 210, 215, 216], "ζ = 1/4*": [-80, -79, -65, -55, -32, -11, 8, 9, 19, 27, 29, 30, 34, 40, 48, 49, 56, 59, 62, 64, 66, 72, 72, 76, 77, 79, 82, 83, 86, 87, 100, 102, 105, 107, 107, 111, 132, 132, 152, 156, 176, 178, 182, 188, 205, 209, 216, 217], "ζ = 1/2": [-80, -80, -60, -60, -26, -26, 17, 17, 18, 18, 32, 32, 34, 34, 49, 49, 62, 62, 62, 62, 69, 69, 74, 74, 78, 78, 87, 87, 93, 93, 102, 102, 104, 104, 109, 109, 133, 133, 151, 151, 179, 179, 184, 184, 207, 207, 217, 217]}}, "density_of_states": {"bin_width_cm-1": 20, "percent_of_modes": [3, 9, 12, 13, 13, 13, 7, 6, 5, 6, 7, 1], "percent_imaginary": 5.6}, "mean_frequency_cm-1": null, "zero_point_energy_meV_per_atom": null, "vibrational_entropy_J_per_K_mol_atoms": null, "isochoric_heat_capacity_J_per_K_mol_atoms": null}, "ground_state": {"method": "r²SCAN+rVV10", "program": "our DFT code", "energy_above_hull_meV_per_atom": 125, "magnetic_order": "none"}, "notes_on_the_results": {"notes": ["The imaginary modes weren't calculated again with more k-points, although too few can make one where the bands are steep.", "There are imaginary modes at 4 of the 6 wavevectors that were calculated. The lowest calculated mode is 81i cm⁻¹ at the zone-boundary point q = (1, 0, 0) ≡ (0, 1, 0). It has 55% of its kinetic energy on Se, 25% on Sb and 20% on Te, and moves the atoms mostly along a. Se moves furthest. So the crystal, as calculated, would distort at 0 K, unless zero-point motion prevents it. Heat can make such a structure stable, which harmonic phonons can't show.", "The sums over the modes don't count as values, since they need every mode to be real. With every imaginary mode, which is 5.6% of all, taken as a real one of the same size, the sums over the zone give a mean frequency of 101 cm⁻¹, a zero-point energy of 18.7 meV per atom, and at 298 K an entropy of 48.6 and a heat capacity of 24.3 J/(K·mol of atoms). The lowest gap in the spectrum runs from 194 to 202 cm⁻¹.", "It's calculated as a metal, without LO–TO splitting, so if the real crystal has a gap, the top of each band of modes may be too low."]}, "run_times": {"this_property": ["Our DFT code, r²SCAN+rVV10 single point, 66 runs: from 14 s (16 atoms, 96 k-points) to 79 s (32 atoms, 48 k-points) on 16 vCPUs (AMD EPYC), summing to 56 min.", "phonopy, phonon spectrum and thermal properties from given force constants (16 atoms): 2 s on 4 vCPUs (AMD EPYC).", "phonopy, phonon density of states from given force constants (16 atoms): 2 s on 4 vCPUs (AMD EPYC).", "phonopy, phonon dispersion from given force constants (16 atoms): 1 s on 4 vCPUs (AMD EPYC).", "Together these used 15 vCPU-hours."]}}